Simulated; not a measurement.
{"formula": "Cs3GeSe3", "space_group": "C2/c", "property": "relaxed structure and formation energy", "method": {"name": "r²SCAN+rVV10", "program": "dft"}, "notes": ["The hull is built from a list of measured and predicted phases of these elements, in the same method. Most of those were relaxed by a learned potential and then loosely by DFT, which in a few left the potential's cell as it was.", "A label such as Cs1 counts that element's sites, in the structure's order.", "The formation energy is relative to bcc Cs, diamond Ge and trigonal Se.", "The gap in r²SCAN+rVV10 is typically 20 to 30% too narrow, by our tests."], "values": {"formation_energy_eV_per_atom": -1.209, "energy_above_hull_meV_per_atom": 0, "cohesive_energy_eV_per_atom": 3.28, "band_gap_eV": 2.04, "gap_is_direct": false, "least_direct_gap_eV": 2.05, "density_g_per_cm3": 4.56, "volume_Å3_per_atom": 36.82, "magnetic_order": "none", "dimensions_of_bonding": 3, "is_polar": false, "nearest_neighbours_Å": {"Ge–Se": 2.36, "Cs–Se": 3.49}, "neighbours": {"Cs1 and Cs2": "6 Se at 3.49 to 3.74 Å", "Cs3": "7 Se at 3.61 to 3.92 Å and 1 Cs at 3.92 Å", "Cs4": "6 Se at 3.49 to 3.97 Å and 1 Cs at 3.91 Å [1 more Se at 4.57 Å]", "Ge": "3 Se (1 at 2.36 and 2 at 2.39 Å) and 1 Ge at 2.55 Å [GeSe₃, with angles of 108 and 110°]", "Se1 and Se3": "1 Ge at 2.36 to 2.39 Å and 6 Cs at 3.56 to 3.82 Å", "Se2": "1 Ge at 2.39 Å and 7 Cs at 3.49 to 3.97 Å"}, "lowest_mixture_of_other_formulas": [{"formula": "Cs4GeSe4", "space_group": "P-43n", "share_of_atoms": 0.964, "formation_energy_eV_per_atom": -1.231, "structure_is_by_analogy": true}, {"formula": "Ge", "share_of_atoms": 0.036}], "energy_above_that_mixture_meV_per_atom": -22}, "measured": ["Measured at an unlisted temperature: a = 16.280 Å, b = 13.528 Å, c = 9.621 Å and β = 96.70° (Schlirf and Deiseroth, Zeitschrift für Kristallographie - New Crystal Structures 216, 27, 2001; COD 8100898). The relaxed volume is 2.0% smaller. In the measured cell, the relaxed fractional coordinates put every atom within 0.19 Å of its measured place.", "Measured: volume 37.58 Å³/atom (293 K, diffraction)."], "structure": {"cell": {"a": 16.25, "b": 13.386, "c": 9.551, "beta": 96.98}, "sites": [["Cs", "4e", 0, 0.0785, 0.25], ["Cs", "4e", 0, 0.4013, 0.25], ["Cs", "8f", 0.0951, 0.3096, 0.6254], ["Cs", "8f", 0.2144, 0.0306, 0.678], ["Ge", "8f", 0.1785, 0.2581, 0.0412], ["Se", "8f", 0.0866, 0.1392, 0.9255], ["Se", "8f", 0.1256, 0.421, 0.9801], ["Se", "8f", 0.1849, 0.2325, 0.2897]], "relaxed_in": "r²SCAN+rVV10", "before_relaxation": {"source": "a measured one from the Crystallography Open Database", "space_group": "C2/c", "cell": {"a": 16.28, "b": 13.528, "c": 9.621, "beta": 96.7}, "sites": [["Cs", "4e", 0, 0.0785, 0.25], ["Cs", "4e", 0, 0.4076, 0.25], ["Cs", "8f", 0.0949, 0.299, 0.6221], ["Cs", "8f", 0.222, 0.0246, 0.6919], ["Ge", "8f", 0.1784, 0.2566, 0.0391], ["Se", "8f", 0.0908, 0.1341, 0.9287], ["Se", "8f", 0.1216, 0.4142, 0.9731], ["Se", "8f", 0.1838, 0.2362, 0.2856]]}}, "notes_on_the_results": {"notes": ["DFT reaches this structure both by itself and after a learned potential has taken the relaxation's first steps. No distortion of lower symmetry was looked for, except any that an order of spins or orbitals brings, so the crystal may be unstable against one.", "Another structure of this formula, one built by analogy with a form of K₃GeSe₃, in space group C2/m, lies 3 meV per atom above the crystal, which counts as a tie, and its volume is about 3% larger.", "No moments survive from a start with parallel spins.", "The band gap is indirect, from a point near k = (0.86, 0, 0.33) to a point near k = (1, 0, −0.33). At their nearest, the two edges' k-points lie 0.06 Å⁻¹ apart. The least direct gap lies at a point near k = (1.05, 0, −0.35). Here k is in the reciprocal axes of the conventional cell."], "on_the_method": {"known_error": "On compounds with a large volume per atom in our tests, it missed measured formation enthalpies by 0.06 eV per atom and volumes by 1.7% on average. Its competing phases and elements may have used any of our builds. Put on one zero, their energies agreed within 0.13 meV per atom in nine of ten, but about one magnetic run in fifty ended in another state."}}, "run_times": {"relaxation_and_ground_state": ["The learned potential PET-MAD, first guess at the structure, which DFT may not use (28 atoms): 18 s on 4 vCPUs (AMD EPYC).", "r²SCAN+rVV10 single point, 2 runs (28 atoms, 12 k-points, spin-polarised): 20 to 22 s each on 16 vCPUs (AMD EPYC).", "r²SCAN+rVV10 relaxation, 3 runs (28 atoms): from 16 s (9 k-points, 5 steps) to 49 s (12 k-points, 8 steps) on 16 vCPUs (AMD EPYC), summing to 86 s.", "r²SCAN+rVV10 single point with band energies, 3 runs (28 atoms, 12 k-points): from 25 s (bands at 33 k-points) to 40 s (bands at 49 k-points) on 16 vCPUs (AMD EPYC), summing to 1.7 min.", "Together these used 63 vCPU-minutes."]}}